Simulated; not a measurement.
{"formula": "Ni", "space_group": "Fm-3m", "property": "sound speeds, the Debye temperature, and rough estimates of the thermal conductivity", "method": {"name": "Christoffel's equation for sound, starting from the crystal as relaxed in rev-vdW-DF2", "program": "VASP 6.6.1", "run_in": "rev-vdW-DF2", "by_quantity": ["Debye temperature, longitudinal speed of sound, transverse speed of sound: rev-vdW-DF2, from the elastic constants"], "in_general": "The elastic constants, from strained cells in the ground state's own method, give the speeds and the Debye temperature. Cahill's model gives the conductivity of a glass, and Slack's formula a rough one for the crystal, with no scattering calculated and the anharmonicity guessed from Poisson's ratio. In our test on 51 measured crystals, with r²SCAN's elastic constants, Slack's was typically off by a factor of 2.6, either way. The ground state's own program gives the stresses. Our own scripts fit the elastic constants to them, and apply the published formulas."}, "values": {"longitudinal_sound_speed_of_a_polycrystal_in_km/s": 6.13, "shear_sound_speed_of_a_polycrystal_in_km/s": 3.29, "Debye_mean_of_the_sound_speeds_in_km/s": 3.64, "highest_sound_speed_in_any_direction_in_km/s": 6.55, "lowest_sound_speed_in_any_direction_in_km/s": 2.61, "acoustic_impedance_of_a_polycrystal_in_MRayl": 56.0, "Debye_temperature_from_the_elastic_constants_in_K": 492, "least_lattice_thermal_conductivity_at_300_K_by_Cahill's_model_in_W/(m_K)": 1.22, "lattice_thermal_conductivity_at_300_K_by_Slack's_formula_in_W/(m_K)": null}, "structure": {"cell": {"a": 3.494}, "sites": [["Ni", "4a", 0, 0, 0]], "relaxed_in": "rev-vdW-DF2", "starting_structure": "a measured one from the Crystallography Open Database"}, "notes_on_the_results": {"notes": ["Sound, from the elastic constants by VASP's rev-vdW-DF2: in a polycrystal 6.13 km/s lengthwise and 3.29 in shear, from a bulk modulus of 211 GPa, a shear modulus of 99.1 GPa and a density of 9.14 g/cm³. Its acoustic impedance is 56.0 MRayl.", "The three waves' speeds in km/s are 5.67, 3.85 and 3.85 along a. Over all directions they range from 2.61 to 6.55.", "Debye temperature: 492 K, from a mean speed of 3.64 km/s, which is over the single crystal's directions and weights the slowest waves most.", "Cahill's model gives 1.22 W/(m K) at 300 K for the conductivity that its lattice would have as a glass, which is roughly the least that it could have.", "In rev-vdW-DF2 it is a metal, whose electrons carry and scatter heat, so Slack's estimate is left out."]}, "run_times": {"this_calculation": ["The learned potential PET-OMat, finite-difference Hessian to precondition DFT's relaxation, 3 runs (1 atom): 1 s each on 4 vCPUs (Intel Xeon), summing to 3 s.", "VASP, rev-vdW-DF2 relaxation in a fixed cell for the elastic constants, 3 runs (1 atom, 33×33×33 k-mesh, spin-polarised, 1 step): 72 s to 4.5 min each on 16 vCPUs, summing to 9.8 min.", "Together these used 2.6 vCPU-hours."]}}